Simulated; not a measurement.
{"material": "amorphous SiO₂/largely crystalline HfO₂ with an oxide layer of 75% Zr and 25% Lu", "family": "dipole layers between amorphous silica and largely crystalline hafnia", "design": {"dopant": "Zr", "codopant": "Lu", "share": 25}, "added_cations_1e14_per_cm2": {"Lu": 1.81, "Zr": 5.44}, "method": "Learned potentials made this structure. NEP89 quenched the two films, and PET-MAD relaxed them, and then, with every mass set to 25 u, melted the middle of the stack at 5000 K, held it at 3200 K for 4.5 ps, cooled it to 1400 K in 9 ps and then to 100 K, and relaxed it. r²SCAN at 500 eV (PAW, Γ point, dipole correction) then relaxed it for up to 12 steps, towards 0.12 eV/Å. Atoms tagged 0 stayed where the potentials put them, and those tagged 2 moved as one body. The undoped stacks' and crystalline oxides' values were calculated beforehand in the DFT code, with the same PAW files. A threshold shift is the vacuum step of a blank, which is the same stack with a layer of HfO₂, less this stack's.", "check_against_measurements": "This method missed its check: for six elements, differences between mean shifts were 0.32 V off, where 0.25 was allowed and predicting no change gives 0.44. That supports a large change's direction, and not its size. The other quantities are unchecked. No measured shift was compared for Lu. No measured shift was compared for Zr.", "limits": "There is no silicon channel, gate metal or fixed charge, and the layer was put at the interface by hand. The potentials have no explicit long-range electrostatics. PET-MAD's energies favour large dipoles more than r²SCAN's do, so it probably exaggerates differences between layers. The slab's free faces can set its gap. The melt's height is fixed by an assumed volume for each oxide, which the added thickness mostly repeats.", "note": "This is one small glass. Its step scatters from glass to glass by 0.6 to 1.2 V, depending on the layer, so only the mean of many is a prediction. A state's shares are as the DFT code divides it among the atoms, and another division would give other shares.", "zero_of_the_shifts": "The blank only adds HfO₂ to HfO₂, which should shift nothing, yet its vacuum step lies 0.26 ± 0.05 V from that of the stack with no layer, for an unknown cause. So the zero of these shifts is unsure by about that much, and those from the blank were mostly more negative than the measured ones. This layer's mean shift is negative from the blank and positive from the stack with no layer, so the calculation doesn't show which way it moves a threshold.", "threshold_shift_of_all_cells_V": {"mean": -0.093, "standard_error": 0.061, "cells": 127, "mean_from_the_stack_with_no_layer": 0.165}, "r2SCAN": {"vacuum_step_hafnia_less_silica_eV": -1.302, "slab_gap_eV": 4.5, "highest_filled_state_shares": {"O": 0.95, "Si": 0.0, "Hf": 0.04, "Zr": 0.0, "Lu": 0.0}, "lowest_empty_state_shares": {"O": 0.45, "Si": 0.0, "Hf": 0.21, "Zr": 0.31, "Lu": 0.02}, "threshold_shift_V": 0.334, "largest_force_left_eV_per_angstrom": 0.116, "dopants": {"Lu": {"effective_coordination_number": 5.86, "oxygen_bond_angstrom": 2.241, "share_of_its_oxygens_on_Si": 0.15, "share_of_its_oxygens_on_Hf": 0.69}, "Zr": {"effective_coordination_number": 4.96, "oxygen_bond_angstrom": 2.048, "share_of_its_oxygens_on_Si": 0.29, "share_of_its_oxygens_on_Hf": 0.61}}, "Si_O_Si_bridges": 44, "oxygens_on_one_Si": 8, "O_O_bonds": 0}, "structure_from_the_learned_potentials": {"cell_angstrom": [10.5, 10.5, 29.0], "elements": "O O O Si O O Si O O Si Si Si O O Si Si O Si O Si O Si Si Si O O Si O Si O O O Si Si O O Si O O Si O O Si O O O O O O O O O O Si O Si Si O O Si O O O O O O O O Si O O O O Hf Hf O O O O O O O O Hf Hf O O Hf O O O Hf O O O O Hf Hf O O O O Hf O Hf O O O Hf O Hf Hf O O O O O Hf Hf Hf O O O Hf Hf O O Hf O Hf O O O Hf O Hf O O O O Hf O Hf O Zr Zr O O Zr O O Lu Lu O Zr O O O O O O Zr Zr O O O O", "tags": "01101111001111000100001000001101110101111011110100001100111001111000101021211221222121121211111111222211122221221211122112212211122222112112221111111111111111111111111", "positions_angstrom": [[9.99, 1.163, 5.235], [6.507, 2.748, 12.518], [5.594, 0.219, 12.907], [6.334, 0.602, 7.025], [10.214, 7.945, 9.134], [5.683, 4.995, 11.569], [7.016, 4.079, 11.764], [0.478, 8.921, 11.293], [8.33, 4.993, 7.728], [7.31, 4.896, 8.992], [0.768, 1.723, 9.025], [4.439, 8.553, 9.794], [1.676, 0.455, 11.888], [0.85, 0.082, 9.26], [10.016, 8.405, 7.616], [2.273, 7.023, 6.845], [2.165, 5.665, 5.947], [8.239, 6.572, 12.68], [5.89, 4.426, 8.311], [10.462, 2.546, 6.024], [2.137, 4.033, 8.016], [7.879, 7.685, 5.802], [3.328, 2.778, 10.465], [8.198, 4.75, 6.111], [9.816, 9.944, 7.115], [5.176, 10.099, 6.473], [4.969, 8.501, 6.695], [7.59, 0.715, 6.006], [5.965, 6.488, 11.014], [6.962, 6.337, 9.705], [8.616, 7.689, 7.239], [4.554, 1.866, 10.972], [1.639, 4.697, 11.933], [9.646, 8.285, 10.594], [2.608, 6.528, 8.37], [7.664, 3.9, 10.246], [9.007, 10.452, 5.79], [10.454, 2.3, 10.281], [3.726, 4.252, 9.864], [7.056, 10.133, 9.957], [4.114, 8.426, 13.753], [3.49, 7.952, 6.25], [4.724, 9.922, 14.039], [9.293, 7.015, 11.515], [7.046, 0.979, 10.821], [3.676, 2.439, 16.134], [8.546, 9.016, 5.038], [6.81, 7.237, 12.197], [6.987, 0.029, 8.39], [0.841, 7.789, 6.894], [8.214, 6.169, 5.268], [1.482, 3.083, 5.664], [2.982, 9.233, 10.101], [5.872, 1.415, 11.837], [6.249, 7.796, 5.957], [5.566, 3.624, 6.912], [2.504, 5.111, 9.181], [9.868, 9.652, 15.045], [8.356, 9.258, 10.362], [2.477, 4.132, 6.432], [10.492, 2.224, 7.607], [4.547, 7.164, 10.638], [5.645, 9.453, 10.379], [2.391, 1.992, 9.386], [7.801, 7.634, 18.362], [5.664, 2.043, 7.225], [4.088, 3.887, 6.284], [4.992, 8.235, 8.284], [1.57, 9.944, 10.597], [6.736, 4.058, 5.864], [1.454, 5.293, 10.41], [9.41, 3.754, 5.681], [3.621, 0.528, 21.948], [9.141, 0.52, 19.787], [2.209, 5.785, 22.433], [0.104, 7.877, 17.446], [2.469, 9.384, 20.154], [8.829, 2.286, 23.913], [8.831, 9.282, 23.914], [2.11, 9.761, 16.365], [1.094, 0.535, 22.148], [6.345, 4.036, 22.148], [0.772, 9.286, 23.96], [6.534, 5.913, 18.472], [10.125, 0.534, 23.54], [10.255, 5.899, 19.506], [10.266, 9.207, 19.792], [2.21, 9.284, 22.433], [4.562, 5.348, 14.931], [8.83, 5.786, 23.915], [10.403, 3.846, 18.015], [9.175, 4.065, 19.872], [5.013, 9.291, 20.114], [2.49, 4.085, 18.217], [7.77, 5.784, 20.262], [5.18, 4.229, 17.996], [1.099, 5.899, 17.825], [1.188, 2.328, 18.69], [8.873, 7.529, 21.956], [3.58, 9.282, 23.906], [8.873, 0.53, 21.957], [0.771, 2.286, 23.961], [1.314, 9.372, 18.311], [5.149, 0.395, 18.102], [10.107, 7.657, 15.419], [6.346, 0.537, 22.148], [3.62, 4.032, 21.95], [1.092, 4.035, 22.145], [4.873, 7.535, 23.535], [7.254, 5.598, 16.585], [7.461, 9.286, 22.441], [2.208, 2.286, 22.433], [7.738, 9.297, 20.333], [6.019, 2.285, 23.961], [2.54, 5.751, 20.34], [7.825, 3.992, 18.393], [7.778, 2.255, 20.295], [4.872, 0.534, 23.533], [10.125, 4.034, 23.539], [3.867, 4.34, 16.465], [2.437, 2.344, 20.309], [1.094, 7.534, 22.147], [6.346, 7.536, 22.15], [3.831, 4.138, 19.853], [4.873, 4.034, 23.534], [6.02, 5.784, 23.962], [2.421, 5.789, 16.205], [3.802, 7.462, 19.817], [5.046, 5.768, 20.0], [7.46, 2.286, 22.44], [3.578, 2.283, 23.903], [3.58, 5.786, 23.905], [0.773, 5.784, 23.96], [10.125, 7.534, 23.539], [8.441, 2.578, 15.814], [9.123, 7.556, 19.854], [3.622, 7.53, 21.948], [2.359, 7.484, 18.405], [2.62, 0.779, 18.292], [8.87, 4.033, 21.957], [7.46, 5.786, 22.442], [6.019, 9.287, 23.961], [3.892, 0.552, 19.874], [0.089, 0.655, 18.225], [0.315, 2.13, 12.25], [6.447, 9.256, 18.688], [2.492, 5.708, 12.828], [2.4, 3.197, 11.769], [9.259, 1.076, 14.752], [1.314, 7.761, 14.48], [0.304, 4.128, 12.623], [1.52, 9.954, 14.169], [6.512, 2.224, 18.556], [5.251, 7.553, 18.235], [3.76, 0.486, 16.429], [10.256, 5.712, 16.217], [0.641, 1.468, 14.354], [5.39, 10.007, 15.527], [7.75, 0.417, 18.328], [4.942, 2.334, 19.948], [10.28, 2.33, 20.123], [8.754, 4.382, 16.551], [3.197, 6.673, 14.366], [3.409, 0.37, 14.311], [9.04, 1.437, 12.877], [8.045, 4.942, 12.68], [8.734, 7.053, 14.119]]}, "structure_after_r2SCAN": {"cell_angstrom": [10.5, 10.5, 29.0], "elements": "O O O Si O O Si O O Si Si Si O O Si Si O Si O Si O Si Si Si O O Si O Si O O O Si Si O O Si O O Si O O Si O O O O O O O O O O Si O Si Si O O Si O O O O O O O O Si O O O O Hf Hf O O O O O O O O Hf Hf O O Hf O O O Hf O O O O Hf Hf O O O O Hf O Hf O O O Hf O Hf Hf O O O O O Hf Hf Hf O O O Hf Hf O O Hf O Hf O O O Hf O Hf O O O O Hf O Hf O Zr Zr O O Zr O O Lu Lu O Zr O O O O O O Zr Zr O O O O", "tags": "01101111001111000100001000001101110101111011110100001100111001111000101021211221222121121211111111222211122221221211122112212211122222112112221111111111111111111111111", "positions_angstrom": [[9.99, 1.163, 5.235], [6.609, 2.888, 12.522], [5.835, 0.338, 12.704], [6.334, 0.602, 7.025], [10.226, 8.012, 9.135], [5.728, 5.109, 11.576], [7.082, 4.245, 11.808], [0.528, 9.015, 11.266], [8.33, 4.993, 7.728], [7.31, 4.896, 8.992], [0.774, 1.783, 9.029], [4.478, 8.64, 9.79], [1.67, 0.602, 11.836], [0.894, 0.148, 9.228], [10.016, 8.405, 7.616], [2.273, 7.023, 6.845], [2.165, 5.665, 5.947], [8.278, 6.768, 12.638], [5.89, 4.426, 8.311], [10.462, 2.546, 6.024], [2.137, 4.033, 8.016], [7.879, 7.685, 5.802], [3.3, 2.901, 10.528], [8.198, 4.75, 6.111], [9.816, 9.944, 7.115], [5.176, 10.099, 6.473], [4.969, 8.501, 6.695], [7.59, 0.715, 6.006], [5.998, 6.585, 10.976], [6.944, 6.372, 9.647], [8.616, 7.689, 7.239], [4.578, 2.056, 11.015], [1.511, 4.83, 11.859], [9.686, 8.398, 10.584], [2.608, 6.528, 8.37], [7.73, 4.012, 10.3], [9.007, 10.452, 5.79], [10.41, 2.344, 10.26], [3.682, 4.372, 9.913], [7.096, 10.237, 9.96], [3.959, 8.896, 13.424], [3.49, 7.952, 6.25], [4.826, 10.224, 13.791], [9.314, 7.088, 11.429], [7.087, 1.185, 10.656], [4.127, 3.019, 15.687], [8.546, 9.016, 5.038], [6.845, 7.387, 12.127], [6.987, 0.029, 8.39], [0.841, 7.789, 6.894], [8.214, 6.169, 5.268], [1.482, 3.083, 5.664], [3.03, 9.346, 10.097], [5.979, 1.619, 11.74], [6.249, 7.796, 5.957], [5.566, 3.624, 6.912], [2.448, 5.133, 9.165], [9.95, 10.081, 15.173], [8.419, 9.414, 10.407], [2.477, 4.132, 6.432], [10.492, 2.224, 7.607], [4.568, 7.267, 10.661], [5.693, 9.534, 10.366], [2.385, 2.079, 9.458], [8.261, 8.297, 17.755], [5.664, 2.043, 7.225], [4.088, 3.887, 6.284], [4.992, 8.235, 8.284], [1.608, 10.044, 10.577], [6.736, 4.058, 5.864], [1.306, 5.292, 10.302], [9.41, 3.754, 5.681], [4.117, 1.212, 21.431], [9.58, 1.17, 19.292], [2.704, 6.468, 21.916], [0.432, 8.428, 17.395], [2.968, 10.018, 19.703], [9.325, 2.97, 23.395], [9.327, 9.966, 23.396], [2.447, 10.314, 16.077], [1.589, 1.219, 21.63], [6.84, 4.72, 21.631], [1.267, 9.969, 23.442], [6.963, 6.585, 18.02], [10.621, 1.218, 23.023], [10.721, 6.453, 19.177], [10.734, 9.931, 19.475], [2.705, 9.968, 21.916], [4.725, 5.916, 14.385], [9.326, 6.47, 23.398], [10.748, 4.315, 17.602], [9.633, 4.664, 19.379], [5.502, 9.993, 19.588], [2.902, 4.659, 17.776], [8.232, 6.542, 19.75], [5.576, 4.952, 17.478], [1.63, 6.532, 17.64], [1.611, 2.945, 18.269], [9.368, 8.213, 21.438], [4.075, 9.966, 23.389], [9.369, 1.214, 21.439], [1.267, 2.969, 23.443], [1.733, 9.99, 17.997], [5.622, 1.089, 17.579], [10.167, 8.113, 15.328], [6.841, 1.221, 21.63], [4.116, 4.716, 21.432], [1.588, 4.718, 21.628], [5.368, 8.218, 23.017], [7.598, 6.225, 16.087], [7.957, 9.969, 21.923], [2.703, 2.969, 21.915], [8.201, 9.952, 19.775], [6.515, 2.969, 23.444], [2.962, 6.418, 19.741], [8.209, 4.764, 17.958], [8.261, 2.887, 19.705], [5.368, 1.217, 23.016], [10.621, 4.718, 23.022], [4.23, 4.922, 15.997], [2.966, 3.01, 19.828], [1.59, 8.218, 21.629], [6.842, 8.22, 21.632], [4.322, 4.77, 19.338], [5.368, 4.718, 23.016], [6.515, 6.468, 23.444], [2.711, 6.313, 15.854], [4.303, 8.161, 19.318], [5.502, 6.431, 19.542], [7.955, 2.97, 21.922], [4.074, 2.966, 23.386], [4.076, 6.47, 23.387], [1.268, 6.467, 23.442], [10.621, 8.218, 23.022], [8.454, 3.075, 15.815], [9.617, 8.219, 19.258], [4.118, 8.214, 21.431], [2.862, 8.17, 17.902], [3.053, 1.402, 17.887], [9.366, 4.717, 21.439], [7.956, 6.469, 21.924], [6.515, 9.971, 23.444], [4.421, 1.272, 19.384], [0.502, 1.296, 17.733], [0.246, 2.27, 12.233], [6.902, 9.917, 18.129], [2.302, 5.952, 12.658], [2.329, 3.346, 11.798], [9.473, 1.489, 14.984], [1.334, 8.228, 14.332], [0.182, 4.267, 12.567], [1.748, 10.355, 14.045], [7.045, 2.87, 17.872], [5.699, 8.219, 17.763], [4.1, 1.075, 16.052], [10.591, 6.294, 16.121], [0.802, 1.846, 14.324], [5.5, 10.229, 15.266], [8.254, 1.011, 17.712], [5.471, 3.027, 19.368], [10.784, 2.934, 19.749], [9.046, 4.99, 16.079], [3.175, 7.084, 13.994], [3.659, 0.87, 13.996], [9.069, 1.644, 13.091], [8.061, 5.139, 12.763], [8.897, 7.373, 13.981]]}, "run_times": ["melt and quench of 2 cells with the learned potential PET-MAD, 64 runs (167 atoms): 2,313 to 8,141 s each on 4 vCPUs (AMD EPYC, Intel Xeon).", "r²SCAN relaxation, 128 runs (167 atoms): 123 to 738 s each on 16 vCPUs (AMD EPYC, Intel Xeon).", "HSE06 single point, 4 runs (167 atoms): 659 to 696 s each on 16 vCPUs (AMD EPYC)."]}